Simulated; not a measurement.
{"title": "The binding of Si–O pairs in Ir", "host": {"structure": "face-centred cubic", "space_group": "Fm-3m (225)", "sites_in_the_supercell": 108, "its_shortest_side_Å": 11.6}, "method": "Plane-wave PAW DFT in VASP 6.6.1, at 0 K and with no zero-point energy, in one periodic supercell of the ideal crystal. The learned potential PET-MAD proposed starts, and r²SCAN relaxed them. PBEsol and RPBE are single points on those structures, scaled to each one's own volume, and might themselves prefer others. All three share r²SCAN's corrections for a denser k-mesh and for elastic images. Relaxations were at a fixed lattice, at 420 eV on a 2×2×2 shifted mesh. The pairs' began shaken, and any symmetry that they nearly ended with was then made exact. The guests' values are from final single points at 500 eV, on a 4×4×4 shifted mesh, with Gaussian smearing of 0.2 eV extrapolated to none. The denser mesh is 6×6×6 shifted, with r²SCAN's density held, so VASP warns of its stress and forces, which aren't used. The potential relaxed 23 placings of the pair, and r²SCAN 4 of those: the nearest few, and the potential's lowest. So a lower form, or a bound one further apart, can have been missed. Sites are compared without the correction for images, with a replaced atom going to the bulk. No run with a guest had spin.", "definitions": "A binding energy is the total energy of the two lone guests' cells, less that of the pair's cell and the perfect one, so it's positive where they attract. It's corrected for each cell's elastic energy with its periodic images, by point dipoles in an anisotropic continuum, from r²SCAN's stresses and stiffness in all three methods. Each guest is on the site that r²SCAN found lowest for it alone, of those listed as tried, and may shift in a pair. Only the lowest place of each sort is given, and another, such as a second kind of void, can lie within 0.03 eV. The host lacks only the atoms that the guests replace. No further vacancy, antisite or third guest takes part, and nothing precipitates, though any of those may lie far lower. Spins are collinear, with no spin–orbit coupling. A relaxation volume is that by which the free crystal would swell, and a moment is that in the atom's own sphere. A guest's neighbours are the host's atoms up to 0.35 Å beyond its nearest. A lone guest's offset of under 0.1 Å from its site may only be left from a shaken start.", "lab_check": "Pairs of two substitutional guests narrowly missed one of our marks against measurements. For five first-neighbour pairs of In in Cu and Ag, measured by perturbed angular correlation (tabulated by Baumvol et al., Phys. Rev. B 22, 5115), r²SCAN's mean error is 0.032 eV, or 29% of their mean binding, where the mark was 30%. But its mean error in their differences is 78% of the mean difference, where the mark was 70%. The sign is right in those five, and in five of six others of In in Ag (measured by Sternik and Królas). The sixth, In–Mn, attracts in the lab, while r²SCAN finds next to no binding. No other host, and no non-metal guest, was checked.", "known_errors": "The cell's size is probably the largest error. Going from 108 to 256 atoms moved r²SCAN's binding energy of the closest pair by 0.004 eV (2%) for Al–Al in Cu and 0.005 (10%) for Cu–Cu in Al, but by 0.08 (48%) for Ti–O in Al, whose greatest fell by 0.06 (60%). So one of under about 0.1 eV may be the cell's, even where the methods agree. Relaxing at the coarser settings can leave 0.02 eV, which is 20% of a weak binding of 0.1 eV. In five cases, denser meshes moved r²SCAN's by up to 0.024 eV (at most 14% of a case's largest), and the other two methods', with the shared correction, by up to 0.04 (at most 42%). In two, a higher cutoff with harder datasets moved them by up to 0.008 eV (5%). Those tests moved a lone guest's relaxation volume by up to 1.3 Å³ (20%). A harder search with the same potential, from another seed, found no lower pair in 6 of 6 cases. All these tests were in Al or Cu, but for one of the self-consistent mesh in Mo. Halving the smearing moves a binding energy by 0.005 eV on average (5% of a weak one), and by up to 0.025. No second code has repeated these values.", "host's_volume_per_atom_Å³": {"r²SCAN": 14.3, "PBEsol": 14.09, "RPBE": 14.69}, "lone_guests_in_r²SCAN": {"Si": {"site": "in place of Ir", "neighbours_Å": "12 Ir at 2.70", "off_its_site_Å": 0.0, "Bader_charge": 0.98, "relaxation_volume_Å³": -1.8, "principal_elastic_dipoles_eV": [-4.3, -4.3, -4.3]}, "O": {"site": "off-centre in a vacancy of Ir", "other_sites_tried_eV_above_it": {"between the sites": 0.35}, "neighbours_Å": "3 Ir at 2.00", "off_its_site_Å": 1.11, "Bader_charge": -0.79, "relaxation_volume_Å³": -0.1, "principal_elastic_dipoles_eV": [-4.1, 1.8, 1.8]}}, "pairs": [{"distance_Å": 1.7, "binding_energy_eV": {"r²SCAN": 1.339, "PBEsol": 1.234, "RPBE": 1.248}, "of_which_the_corrections_eV": {"for_images": 0.0, "to_the_densest_mesh": -0.007}, "r²SCAN": {"their_sites'_distance_Å": 2.72, "shared_neighbours": 0, "change_in_relaxation_volume_Å³": 0.5, "host's_largest_move_Å": 0.13, "Si": {"neighbours_Å": "2 Ir at 2.51, 1 Ir at 2.52, 2 Ir at 2.69, 2 Ir at 2.73, 2 Ir at 2.76", "off_its_site_Å": 0.26, "Bader_charge": 1.62}, "O": {"neighbours_Å": "2 Ir at 2.03", "off_its_site_Å": 1.52, "Bader_charge": -1.19}}}, {"distance_Å": 2.97, "binding_energy_eV": {"r²SCAN": 0.246, "PBEsol": 0.259, "RPBE": 0.247}, "of_which_the_corrections_eV": {"for_images": 0.0, "to_the_densest_mesh": 0.012}, "r²SCAN": {"their_sites'_distance_Å": 2.72, "shared_neighbours": 1, "change_in_relaxation_volume_Å³": 0.4, "host's_largest_move_Å": 0.14, "Si": {"neighbours_Å": "1 Ir at 2.62, 1 Ir at 2.65, 1 Ir at 2.67, 2 Ir at 2.68, 1 Ir at 2.69, 1 Ir at 2.71, 1 Ir at 2.72, 1 Ir at 2.73, 1 Ir at 2.77, 1 Ir at 2.78", "off_its_site_Å": 0.06, "Bader_charge": 0.94}, "O": {"neighbours_Å": "2 Ir at 2.00, 1 Ir at 2.01", "off_its_site_Å": 1.1, "Bader_charge": -0.8}}}, {"distance_Å": 4.26, "binding_energy_eV": {"r²SCAN": 0.122, "PBEsol": 0.083, "RPBE": 0.103}, "of_which_the_corrections_eV": {"for_images": 0.0, "to_the_densest_mesh": -0.009}, "r²SCAN": {"their_sites'_distance_Å": 4.72, "shared_neighbours": 1, "change_in_relaxation_volume_Å³": 0.4, "host's_largest_move_Å": 0.22, "Si": {"neighbours_Å": "1 Ir at 2.54, 1 Ir at 2.67, 1 Ir at 2.68, 3 Ir at 2.69, 1 Ir at 2.70, 2 Ir at 2.72, 1 Ir at 2.73, 1 Ir at 2.75, 1 Ir at 2.77", "off_its_site_Å": 0.03, "Bader_charge": 1.04}, "O": {"neighbours_Å": "1 Ir at 1.99, 1 Ir at 2.00, 1 Ir at 2.01", "off_its_site_Å": 1.19, "Bader_charge": -0.8}}}, {"distance_Å": 4.53, "binding_energy_eV": {"r²SCAN": -0.125, "PBEsol": -0.115, "RPBE": -0.105}, "of_which_the_corrections_eV": {"for_images": 0.0, "to_the_densest_mesh": 0.007}, "r²SCAN": {"their_sites'_distance_Å": 3.85, "shared_neighbours": 0, "change_in_relaxation_volume_Å³": 0.2, "host's_largest_move_Å": 0.11, "Si": {"neighbours_Å": "2 Ir at 2.65, 2 Ir at 2.68, 1 Ir at 2.69, 3 Ir at 2.70, 2 Ir at 2.74, 2 Ir at 2.75", "off_its_site_Å": 0.06, "Bader_charge": 0.97}, "O": {"neighbours_Å": "3 Ir at 2.00", "off_its_site_Å": 1.11, "Bader_charge": -0.79}}}], "greatest_binding_energy_of_these_eV": {"r²SCAN": 1.339, "PBEsol": 1.234, "RPBE": 1.248}, "the_methods'_agreement": {"the_closest_form": "attracts in r²SCAN, PBEsol and RPBE", "each_method's_lowest_form": "attracts in r²SCAN, PBEsol and RPBE", "methods_that_prefer_another_form_than_r²SCAN's_by_over_0.02_eV": "none"}, "pairing_constant": {"about": "The number of pairs over the product of the lone guests' numbers, all three counted per host atom, in a dilute solution at equilibrium. It's summed over the listed forms that bind, each by its number of orientations, and has no vibrational or magnetic entropy, so it's good only to an order of magnitude at best. It's less sure where a lone guest rattles on its site, as F does in Cu, whose 24 orientations could as well count as one. The guests may not move fast enough to reach it.", "log10_at_100_°C": {"r²SCAN": 18.6, "PBEsol": 17.1, "RPBE": 17.3}, "log10_at_400_°C": {"r²SCAN": 10.5, "PBEsol": 9.7, "RPBE": 9.8}}, "atoms_near_r²SCAN's_lowest_pair_Å": "Si 0.00 0.00 0.00; O -1.09 -1.09 0.72; Ir -2.19 -0.08 2.11; Ir -0.08 -2.19 2.11; Ir -0.16 1.77 -1.77; Ir 1.77 -0.16 -1.77; Ir 1.78 1.78 0.15; Ir -0.17 1.75 2.04; Ir 1.75 -0.17 2.04; Ir -2.08 1.76 0.14; Ir 1.76 -2.08 0.14; Ir -2.09 -0.16 -1.80; Ir -0.16 -2.09 -1.80; Ir -4.01 -0.16 0.13; Ir -0.16 -4.01 0.13; Ir -2.08 -4.00 2.05; Ir -4.00 -2.08 2.05", "doubts": ["Some of these results are doubtful; see the notes after them."], "notes_on_the_results": {"doubts": ["Alone, O is in effect an interstitial bound to a vacancy, so part of a binding may be to the vacancy.", "r²SCAN's binding energy is still -0.12 eV in the farthest form, so further shells, and the guests' periodic images, may matter too."]}, "run_times": ["a reference's energy against its size, by r²SCAN in VASP (1 atoms): 72 s on 32 vCPUs (AMD EPYC).", "a reference's energy against its size, by PBEsol in VASP (1 atoms): 39 s on 32 vCPUs (AMD EPYC).", "a reference's energy against its size, by RPBE in VASP (1 atoms): 39 s on 32 vCPUs (AMD EPYC).", "a relaxation by r²SCAN at the quick settings, in VASP, 11 runs (108 to 109 atoms): 676 to 3,212 s each on 32 vCPUs (AMD EPYC, Intel Xeon).", "the strained host, for its stiffness, by r²SCAN in VASP, 6 runs (1 atoms): 313 to 358 s each on 32 vCPUs (AMD EPYC, Intel Xeon).", "tests of the perfect cell for a distortion and a moment, by r²SCAN in VASP (108 atoms): 4,508 s on 32 vCPUs (AMD EPYC).", "a single point by r²SCAN at the final settings, and on a denser mesh with its density held, in VASP, 8 runs (108 to 109 atoms): 1,781 to 25,222 s each on 32 vCPUs (AMD EPYC, Intel Xeon).", "a search with the learned potential PET-MAD, 6 runs: 44 to 110 s each on 8 vCPUs (AMD EPYC, Intel Xeon).", "a single point by PBEsol at the final settings, in VASP, 7 runs (108 atoms): 328 to 5,806 s each on 32 vCPUs (AMD EPYC, Intel Xeon).", "a single point by RPBE at the final settings, in VASP, 7 runs (108 atoms): 499 to 6,805 s each on 32 vCPUs (AMD EPYC, Intel Xeon)."]}